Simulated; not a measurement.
{"formula": "TiCrSi4", "space_group": "P2", "property": "Bader charges", "method": {"name": "r²SCAN, with Bader's analysis of the density", "program": "our DFT code", "known_error": "In our tests on over 100 crystals, our DFT code's and VASP's mean charges of an element differed by 0.01 e in the median, and by about 0.3 e at most, in perchlorates, where our DFT code's match a calculation with all the electrons."}, "notes": ["Sites are numbered by element in the order of the structure's list, and are given only where an element's atoms differ by 0.05 e or more.", "A Bader charge is not an oxidation state: in a salt it's usually smaller, and in an alloy it also counts how the atoms share the space.", "Our own script averages the atoms' charges, and gives any maximum of the density on a bond between two like atoms of a non-metal or metalloid to those atoms.", "Electrons between the atoms, as in an electride, count as an atom's unless the density has a maximum there.", "The remaining notes are on the crystal's structure and ground state.", "r²SCAN puts the magnetic metals Cr, Fe and Co too low in energy beside many of their compounds, so one that has been made can seem unstable, most of all where that element is among its competing phases.", "r²SCAN can give a metal moments that are too large, or that the real one lacks, and can choose the wrong order."], "structure": {"cell": {"a": 4.56, "b": 12.728, "c": 4.575, "beta": 119.59}, "sites": [["Ti", "1a", 0, 0, 0], ["Ti", "1a", 0, 0.4967, 0], ["Ti", "1c", 0.5, 0.6634, 0], ["Cr", "1b", 0, 0.3279, 0.5], ["Cr", "1b", 0, 0.8339, 0.5], ["Cr", "1c", 0.5, 0.165, 0], ["Si", "2e", 0.1743, 0.1662, 0.3432], ["Si", "2e", 0.1787, 0.6677, 0.3427], ["Si", "2e", 0.3353, 0.4937, 0.6559], ["Si", "2e", 0.3352, 0.8324, 0.171], ["Si", "2e", 0.3401, 0.328, 0.1699], ["Si", "2e", 0.3401, 0.9986, 0.6619]], "relaxed_in": "r²SCAN", "starting_structure": "a calculated one from the Materials Project"}, "values": {"mean_charges_e": {"Ti": 1.22, "Cr": 0.52, "Si": -0.43}, "charges_of_unlike_sites_e": {"Si1": -0.36, "Si2": -0.5, "Si3": -0.5, "Si4": -0.45, "Si5": -0.38, "Si6": -0.41}, "mean_basin_volumes_Å3": {"Ti": 9.2, "Cr": 10.6, "Si": 14.3}}, "ground_state": {"method": "r²SCAN", "program": "our DFT code", "energy_above_hull_meV_per_atom": 71, "magnetic_order": "antiferromagnetic"}, "run_times": {"this_property": ["Our DFT code, r²SCAN single point with Bader charges (36 atoms, 192 k-points, spin-polarised): 6.9 min on 16 vCPUs (AMD EPYC)."]}}